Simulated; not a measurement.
{"title": "On LaCl₃(10-10), one La atom takes 2 acac in exchange for the surface's halide", "sort": "ligand exchange", "process": "A model of a step in thermal atomic layer etching. Materials and reagents are varied systematically, so this pair needn't be a known or workable etch.", "surface": "LaCl₃(10-10). The reacting atom is one of the top La atoms, chosen for its low coordination. It starts with 8 Cl as neighbours, of which no Cl is terminal.", "notation": "Each energy is that of its equation's right side less the left, so it's negative where energy is released. What isn't in square brackets is a gas. acac is acetylacetonate.", "series": [{"series": "On chlorides, heavier halides and chlorinated surfaces, a metal atom takes 2 acac in exchange for the surface's halide", "what_changes": "the surface", "here": "LaCl₃(10-10)"}, {"series": "On LaCl₃(10-10), one La atom takes 2 of an anionic ligand in exchange for the surface's halide", "what_changes": "the ligand", "here": "acac"}, {"series": "On LaCl₃(10-10), one La atom takes one acac after another", "what_changes": "their number", "here": 2}], "method": {"slab": "The slab was cut from the crystal, at r²SCAN+rVV10's lattice, as a stoichiometric and nonpolar one whose ending the learned potential PET-MAD chose. Both its sides were relaxed in r²SCAN+rVV10 before its lowest atoms were held. For this record DFT relaxed all but the 24 held atoms of the slab's 96 (La₂₄Cl₇₂), in a periodic cell of 14.92 by 15.09 Å at 60° (1.96 nm²) that is 32.5 Å high.", "dft": "Plane-wave PAW DFT in our DFT code, with a cutoff of 570 eV (around which the plane waves fade out), the Γ point alone, Gaussian smearing of 0.02 eV and a dipole correction. Each gas is one molecule in a box, at the same cutoff. Structures were converged on r²SCAN+rVV10's own forces, to 0.03 eV/Å unless a doubt says otherwise, by our optimiser, in which a learned potential only chooses the next point. Each energy is then a single point with a search for lower electronic states, magnetic ones included. The values in HSE06-D3(BJ), rev-vdW-DF2, RPBE and ωB97M-V are such single points on r²SCAN+rVV10's structures, and not those methods' own minima or saddles. RPBE has no dispersion term, so can put a state that dispersion binds, as it does a large adsorbed molecule, far too high.", "search": "Each changed surface was searched with the potential PET-MAD-S 1.6, learned from r²SCAN without spin, with D3(BJ) added, in 144 to 480 relaxations from random starts, short hot dynamics, ligands placed anew and hops of anions. Only forms in which every ligand is whole and bonded to the reacting atom, and no other metal atom has moved by over 1.6 Å, were counted. Those counts include a deeper search, from new starts and with more moves of anions, for the surface with 2 acac on its La atom and 2 Cl fewer and the surface without its La atom and 3 Cl. The vacancy was also searched without the limit on moves, which gained 0.1 eV at most. Molecules' shapes and spins were searched with the learned potential OrbMol-v2. DFT relaxed the lowest one or few of each, and its own lowest is given. A lower form may exist.", "crystal": "The bulk crystal is LaCl₃ in the space group P6_3/m, relaxed in r²SCAN+rVV10, with a 4×4×5 mesh of k-points."}, "known_errors": ["This sort missed our check against the temperatures at which chlorosilanes and TiCl₄ begin to etch fluoride powders, which tests only an order. Over 17 cases, the energy of an atom's whole removal from one flat face in r²SCAN+rVV10 put 28 of 38 like pairs (74%) in the measured order, where the mark was 75% and chance gives 50%. Those cases rest on seven slabs, and no other ligand or sort of surface was tested.", "A search with twice the effort and another seed led DFT to a form of one of the changed surfaces over 0.1 eV lower in 11 of 46 repeated cases (by up to 1.33 eV). Those repeats were made without any deeper search. On halides, slabs with 1.5 to 2.1 times the atoms changed 12 cases' energies by 0.076 eV on average (2.1% of their mean size), and by at most 0.22. VASP, on the same structures and where it found the same total moments, changed 26 cases' energies by 0.035 eV on average (1.3% of their mean size), and by at most 0.18. A finer k-mesh changed 24 cases' energies by 0.007 eV on average (0.2% of their mean size), and by at most 0.08.", "With two or more ligands on the atom, one search alone can miss a far lower form. ", "Molecules and crystals passed our check of the changes between like cases, against measured or tabulated enthalpies, which include the vibrations that these energies lack. r²SCAN+rVV10's mean errors, with their shares of the enthalpies' mean size, were 0.17 eV (5%) for 19 sublimations of halides, 0.10 eV (9%) for 13 gaseous dimers and adducts, 0.31 eV (33%) for 9 gas reactions that each exchange two to four F for Cl (half of it from InF₃ alone) and 0.33 eV (35%) for 4 reactions that form gaseous acetylacetonates. In the first two groups its values mostly lie above the enthalpies. On r²SCAN+rVV10's structures the four shares were 4, 8, 50 and 52% in HSE06-D3(BJ); 11, 10, 39 and 46% in rev-vdW-DF2; 43, 42, 41 and 53% in RPBE; 4, 5, 35 and 24% in ωB97M-V.", "Energies are electronic ones, extrapolated to no smearing, with no zero-point, thermal or entropy terms and no spin–orbit coupling. They hold for this slab and coverage, and the slab's size wasn't varied for this case.", "These are differences between minima. No barrier was calculated, nor any decomposition of the ligands, and each gas is the one written molecule, though some would condense or form larger ones."], "values": [{"quantity": "energy to take up the last ligand from its acid", "definition": "[the surface with 1 acac on its La atom and 1 Cl fewer] + Hacac → [the surface with 2 acac on its La atom and 2 Cl fewer] + HCl", "eV": {"r²SCAN+rVV10": -0.23, "HSE06-D3(BJ)": -0.17, "rev-vdW-DF2": -0.2, "RPBE": 0.41, "ωB97M-V": -0.35}, "agreement": "The 4 methods with dispersion agree on the sign, and span 0.18 eV, or 78% of r²SCAN+rVV10's value. RPBE, without dispersion, has the opposite sign to r²SCAN+rVV10."}, {"quantity": "energy for the atom to leave with its ligands", "definition": "[the surface with 2 acac on its La atom and 2 Cl fewer] → [the surface without its La atom and 3 Cl] + LaCl(acac)₂", "eV": {"r²SCAN+rVV10": 4.57, "HSE06-D3(BJ)": 4.72, "rev-vdW-DF2": 4.1, "RPBE": 0.99, "ωB97M-V": 5.04}, "agreement": "The 4 methods with dispersion agree on the sign, and span 0.94 eV, or 21% of r²SCAN+rVV10's value. RPBE, without dispersion, has the same sign as r²SCAN+rVV10."}, {"quantity": "energy for the atom to leave as its plain halide", "definition": "[the starting surface] → [the surface without its La atom and 3 Cl] + LaCl₃", "eV": {"r²SCAN+rVV10": 4.93, "HSE06-D3(BJ)": 5.1, "rev-vdW-DF2": 4.51, "RPBE": 2.21, "ωB97M-V": 5.44}, "agreement": "The 4 methods with dispersion agree on the sign, and span 0.93 eV, or 19% of r²SCAN+rVV10's value. RPBE, without dispersion, has the same sign as r²SCAN+rVV10."}, {"quantity": "energy of the whole removal from this site", "definition": "[the starting surface] + 2 Hacac → [the surface without its La atom and 3 Cl] + LaCl(acac)₂ + 2 HCl", "eV": {"r²SCAN+rVV10": 4.09, "HSE06-D3(BJ)": 4.27, "rev-vdW-DF2": 3.68, "RPBE": 1.68, "ωB97M-V": 4.37}, "agreement": "The 4 methods with dispersion agree on the sign, and span 0.69 eV, or 17% of r²SCAN+rVV10's value. RPBE, without dispersion, has the same sign as r²SCAN+rVV10."}, {"quantity": "energy of the whole removal from the bulk crystal", "definition": "[one La atom's share of the bulk crystal] + 2 Hacac → LaCl(acac)₂ + 2 HCl", "eV": {"r²SCAN+rVV10": 2.66, "HSE06-D3(BJ)": 2.82, "rev-vdW-DF2": 2.36, "RPBE": 0.97, "ωB97M-V": 2.73}, "agreement": "The 4 methods with dispersion agree on the sign, and span 0.46 eV, or 17% of r²SCAN+rVV10's value. RPBE, without dispersion, has the same sign as r²SCAN+rVV10."}], "states": {"about": "All of these are r²SCAN+rVV10's, unless a key names another method. An atom's number is its place in the cell, and a bonded neighbour is any atom within about 1.3 times the sum of the covalent radii. A slab's gap and edges are those of the whole thin slab at its k-points, surface states and underside included, so they aren't the material's own. Where a molecule has no bound empty level, its LUMO is a state of its box. The dipole is the whole cell's, and is positive where its positive end is on top. Numbers differ from state to state. Positions are those of the reacting atom, its ligands and their bonded neighbours, or of the atoms around a vacancy, with the vacuum along +z.", "each": [{"state": "the starting surface", "formula": "La₂₄Cl₇₂", "bonded_neighbours_Å": {"La22": "8 Cl at 2.87 to 3.00"}, "bonds_that_tie_it_to_the_surface_Å": {"La22": [2.87, 2.87, 2.89, 2.93, 2.95, 2.95, 3.0, 3.0]}, "bader_charges_e": {"La22": 2.14}, "gap_eV": {"r²SCAN+rVV10": 4.34, "HSE06-D3(BJ)": 5.71}, "band_edges_from_the_vacuum_eV": {"r²SCAN+rVV10": {"highest_filled": -8.01, "lowest_empty": -3.68}, "HSE06-D3(BJ)": {"highest_filled": -8.57, "lowest_empty": -2.87}}, "dipole_e_Å": -0.01, "positions_Å": "La22 11.19 1.09 16.20; Cl56 10.42 -1.09 14.37; Cl57 13.23 -1.09 16.48; Cl65 12.98 1.09 13.88; Cl75 10.42 3.28 14.37; Cl76 13.23 3.28 16.48; Cl77 8.31 1.09 15.90; Cl85 10.32 -1.09 17.85; Cl89 10.31 3.28 17.85"}, {"state": "the surface with 1 acac on its La atom and 1 Cl fewer", "formula": "La₂₄C₅H₇O₂Cl₇₁", "other_starts_relaxed_by_dft_lie_higher_by_eV": [0.0, 0.01, 0.26], "bonded_neighbours_Å": {"La22": "O96 2.27, Cl77 2.92, Cl85 2.95, Cl56 2.96, Cl57 2.96, Cl75 2.98, Cl65 3.00, Cl76 3.01"}, "bonds_that_tie_it_to_the_surface_Å": {"La22": [2.92, 2.95, 2.96, 2.96, 2.98, 3.0, 3.01]}, "ligands'_bonds_to_metal_atoms_Å": ["acac: O96–La22 2.27, O102–La20 2.27"], "rise_from_its_starting_place_Å": 0.12, "bader_charges_e": {"La22": 2.17, "O96": -1.26, "O102": -1.26, "sum over the ligands": -0.64}, "gap_eV": {"r²SCAN+rVV10": 3.51, "HSE06-D3(BJ)": 4.35}, "dipole_e_Å": 0.62}, {"state": "the surface with 2 acac on its La atom and 2 Cl fewer", "formula": "La₂₄C₁₀H₁₄O₄Cl₇₀", "other_starts_relaxed_by_dft_lie_higher_by_eV": [0.02, 0.31, 0.42], "bonded_neighbours_Å": {"La22": "O109 2.28, O95 2.65, Cl75 2.87, Cl74 2.90, Cl76 2.90, Cl64 2.94, Cl56 2.96, Cl84 3.05"}, "bonds_that_tie_it_to_the_surface_Å": {"La22": [2.87, 2.9, 2.9, 2.94, 2.96, 3.05]}, "ligands'_bonds_to_metal_atoms_Å": ["acac: O95–La20 2.55, O95–La22 2.65, O101–La20 2.32", "acac: O109–La22 2.28, O115–La14 2.30"], "rise_from_its_starting_place_Å": -0.05, "bader_charges_e": {"La22": 2.19, "O95": -1.28, "O101": -1.23, "O109": -1.27, "O115": -1.26, "sum over the ligands": -1.37}, "gap_eV": {"r²SCAN+rVV10": 3.47, "HSE06-D3(BJ)": 4.35}, "band_edges_from_the_vacuum_eV": {"r²SCAN+rVV10": {"highest_filled": -6.21, "lowest_empty": -2.74}, "HSE06-D3(BJ)": {"highest_filled": -6.68, "lowest_empty": -2.33}}, "dipole_e_Å": 1.24, "positions_Å": "La14 11.19 -3.40 16.22; La20 11.22 5.49 16.35; La22 11.19 1.24 16.16; Cl56 10.37 -1.10 14.56; Cl64 12.95 1.11 13.81; Cl74 10.41 3.36 14.34; Cl75 13.24 3.22 16.49; Cl76 8.30 1.10 15.93; Cl84 13.14 -1.08 16.43; O95 10.34 3.38 17.48; C96 9.78 3.52 18.64; C97 8.65 2.60 18.96; C98 10.18 4.45 19.60; C99 11.34 5.24 19.54; C100 11.77 6.02 20.74; O101 12.07 5.35 18.51; H102 7.83 2.77 18.25; H103 8.28 2.75 19.98; H104 8.96 1.56 18.84; H105 9.61 4.47 20.52; H106 12.84 5.87 20.90; H107 11.22 5.76 21.64; H108 11.62 7.08 20.52; O109 11.18 0.49 18.31; C110 11.81 0.25 19.40; C111 12.44 1.44 20.07; C112 11.94 -1.01 19.98; C113 11.57 -2.24 19.43; C114 11.87 -3.50 20.19; O115 11.03 -2.39 18.28; H116 13.17 1.87 19.39; H117 12.93 1.18 21.01; H118 11.68 2.20 20.25; H119 12.44 -1.05 20.93; H120 10.97 -4.10 20.27; H121 12.27 -3.29 21.18; H122 12.60 -4.09 19.63"}, {"state": "Hacac", "formula": "C₅H₈O₂", "bonded_neighbours_Å": {"H1": "O8 1.03"}, "bader_charges_e": {"H1": 0.65, "O8": -1.2}}, {"state": "HCl", "formula": "HCl", "bonded_neighbours_Å": {"H1": "Cl2 1.28"}, "bader_charges_e": {"H1": 0.29, "Cl2": -0.29}}, {"state": "the surface without its La atom and 3 Cl", "formula": "La₂₃Cl₆₉", "other_starts_relaxed_by_dft_lie_higher_by_eV": [0.01, 0.19, 0.56], "bonded_neighbours_Å": {"Cl55": "La13 2.77, La14 2.88", "Cl73": "La21 2.77, La20 2.88", "Cl63": "La17 2.80, La16 2.80", "Cl85": "La20 2.76, La16 2.98", "Cl81": "La14 2.76, La17 2.98", "La14": "Cl81 2.76, Cl54 2.85, Cl55 2.88, Cl59 2.89, Cl82 2.90, Cl56 2.90, Cl76 2.94", "La20": "Cl85 2.76, Cl61 2.85, Cl73 2.88, Cl84 2.89, Cl68 2.89, Cl70 2.90, Cl69 2.93", "La16": "9 Cl at 2.80 to 3.09"}, "gap_eV": {"r²SCAN+rVV10": 4.16, "HSE06-D3(BJ)": 5.48}, "dipole_e_Å": 0.16, "positions_Å": "La14 18.58 9.74 15.98; La16 22.20 16.32 14.21; La20 18.58 18.67 15.98; Cl55 17.50 12.23 15.02; Cl63 20.38 14.20 14.05; Cl73 17.50 16.18 15.02; Cl81 20.50 11.62 16.61; Cl85 20.50 16.79 16.61"}, {"state": "LaCl(acac)₂", "formula": "LaC₁₀H₁₄O₄Cl", "bonded_neighbours_Å": {"La1": "O23 2.37, O9 2.37, O17 2.37, O3 2.37, Cl2 2.65"}, "bader_charges_e": {"La1": 2.23, "Cl2": -0.76, "O3": -1.26, "O9": -1.26, "O17": -1.26, "O23": -1.26}, "homo_lumo_gap_eV": {"r²SCAN+rVV10": 3.56, "HSE06-D3(BJ)": 4.38}, "positions_Å": "La1 8.99 10.78 10.63; Cl2 6.43 10.36 10.04; O3 9.49 13.04 11.09; C4 9.76 13.76 12.11; C5 9.97 15.22 11.85; C6 9.86 13.26 13.41; C7 9.66 11.92 13.77; C8 9.77 11.51 15.21; O9 9.38 10.99 12.95; H10 10.78 15.34 11.13; H11 10.21 15.77 12.76; H12 9.07 15.63 11.39; H13 10.09 13.96 14.20; H14 8.82 11.07 15.53; H15 10.02 12.34 15.87; H16 10.53 10.73 15.30; O17 10.37 10.85 8.71; C18 11.25 10.11 8.15; C19 11.83 10.63 6.87; C20 11.67 8.87 8.65; C21 11.17 8.28 9.82; C22 11.69 6.94 10.25; O23 10.29 8.80 10.58; H24 12.58 9.96 6.45; H25 12.28 11.61 7.06; H26 11.03 10.78 6.15; H27 12.42 8.33 8.09; H28 12.11 7.02 11.25; H29 12.44 6.54 9.57; H30 10.85 6.24 10.32"}, {"state": "LaCl₃", "formula": "LaCl₃", "bonded_neighbours_Å": {"La1": "Cl3 2.58, Cl4 2.58, Cl2 2.58"}, "bader_charges_e": {"La1": 2.07, "Cl4": -0.69}}]}, "run_times": ["r²SCAN+rVV10 relaxation in our DFT code, with the learned potential PET-MAD choosing the steps, 17 runs (92 to 122 atoms): 38 to 461 s each on 16 vCPUs (AMD EPYC, Intel Xeon).", "r²SCAN+rVV10 single point in our DFT code, with a search for lower electronic states, 17 runs (92 to 122 atoms): 76 to 542 s each on 16 vCPUs (AMD EPYC, Intel Xeon, Intel Xeon 6975P-C).", "search for low forms with the learned potential PET-MAD and D3(BJ), 7 runs (92 to 122 atoms): 737 to 3,507 s each on 16 vCPUs (AMD EPYC, Intel Xeon).", "search for low forms with the learned potential PET-MAD and D3(BJ) (96 atoms): 1,406 s on 32 vCPUs (AMD EPYC).", "rev-vdW-DF2 single point in our DFT code, with a search for lower electronic states, 5 runs (92 to 122 atoms): 58 to 154 s each on 16 vCPUs (AMD EPYC, Intel Xeon).", "RPBE single point in our DFT code, with a search for lower electronic states, 5 runs (92 to 122 atoms): 40 to 268 s each on 16 vCPUs (AMD EPYC, Intel Xeon).", "HSE06-D3(BJ) single point in our DFT code, with a search for lower electronic states, 3 runs (92 to 96 atoms): 18 to 22 s each on one H200.", "ωB97M-V single point in our DFT code, with a search for lower electronic states, 3 runs (96 to 122 atoms): 46 to 67 s each on one H100.", "HSE06-D3(BJ) single point in our DFT code, with a search for lower electronic states, 2 runs (109 to 122 atoms): 22 to 24 s each on one H100.", "search for a molecule's low forms with the learned potential OrbMol-v2, 4 runs (2 to 30 atoms): 9 to 191 s each on 8 vCPUs (AMD EPYC).", "r²SCAN+rVV10 relaxation of a molecule in our DFT code, with the learned potential OrbMol-v2 choosing the steps, 4 runs (2 to 30 atoms): 13 to 122 s each on 16 vCPUs (AMD EPYC).", "r²SCAN+rVV10 single point of a molecule in our DFT code, with a search for lower electronic states, 3 runs (2 to 15 atoms): 37 to 48 s each on 8 vCPUs (AMD EPYC).", "rev-vdW-DF2 single point of a molecule in our DFT code, with a search for lower electronic states, 3 runs (2 to 15 atoms): 21 to 30 s each on 8 vCPUs (AMD EPYC).", "RPBE single point of a molecule in our DFT code, with a search for lower electronic states, 3 runs (2 to 15 atoms): 9 to 18 s each on 8 vCPUs (AMD EPYC).", "HSE06-D3(BJ) single point of a molecule in our DFT code, with a search for lower electronic states (15 atoms): 13 s on one H200.", "ωB97M-V single point of a molecule in our DFT code, with a search for lower electronic states (15 atoms): 21 s on one H200.", "HSE06-D3(BJ) single point of a molecule in our DFT code, with a search for lower electronic states, 2 runs (2 to 4 atoms): 17 to 31 s each on 8 vCPUs (AMD EPYC).", "ωB97M-V single point of a molecule in our DFT code, with a search for lower electronic states, 2 runs (2 to 4 atoms): 60 to 78 s each on 8 vCPUs (AMD EPYC).", "ωB97M-V single point in our DFT code, with a search for lower electronic states, 2 runs (92 atoms): 45 to 48 s each on one H200.", "r²SCAN+rVV10 single point of a molecule in our DFT code, with a search for lower electronic states (30 atoms): 125 s on 16 vCPUs (Intel Xeon 6975P-C).", "rev-vdW-DF2 single point of a molecule in our DFT code, with a search for lower electronic states (30 atoms): 51 s on 16 vCPUs (AMD EPYC).", "RPBE single point of a molecule in our DFT code, with a search for lower electronic states (30 atoms): 51 s on 16 vCPUs (AMD EPYC).", "HSE06-D3(BJ) single point of a molecule in our DFT code, with a search for lower electronic states (30 atoms): 116 s on 16 vCPUs (AMD EPYC).", "a run of our DFT code that needed more memory (30 atoms): 85 s on 16 vCPUs (AMD EPYC).", "ωB97M-V single point of a molecule in our DFT code, with a search for lower electronic states (30 atoms): 73 s on one H100.", "r²SCAN+rVV10 single point of the bulk crystal in our DFT code, with a search for lower electronic states (8 atoms): 7 s on 16 vCPUs (AMD EPYC).", "rev-vdW-DF2 single point of the bulk crystal in our DFT code, with a search for lower electronic states (8 atoms): 5 s on 16 vCPUs (AMD EPYC).", "RPBE single point of the bulk crystal in our DFT code, with a search for lower electronic states (8 atoms): 5 s on 16 vCPUs (AMD EPYC).", "HSE06-D3(BJ) single point of the bulk crystal in our DFT code, with a search for lower electronic states (8 atoms): 97 s on 16 vCPUs (AMD EPYC).", "ωB97M-V single point of the bulk crystal in our DFT code, with a search for lower electronic states (8 atoms): 18 s on one H200."]}